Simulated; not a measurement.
{"formula": "Na5PbO4", "space_group": "Pmmn", "property": "electric field gradients and quadrupole couplings", "method": {"name": "r²SCAN", "program": "dft", "known_error": "In our tests on 74 crystals, none a known magnet or with a U, 83 quadrupole couplings lay typically 10% from the measured ones, but small ones can be far off, and in four salts with nearly degenerate d orbitals Fe's Mössbauer splittings were mostly 1.6 to 3 times too large."}, "notes": ["The gradients are for atoms at rest. Vzz is the tensor's principal value of largest size. A coupling is the size of eQVzz/h, for the isotope's tabulated quadrupole moment Q (Stone, IAEA, INDC(NDS)-0833, 2021). A site's number counts its element's sites in the structure's order.", "Spin–orbit coupling is left out, which can move the gradients at and beside Pb. In our tests it moved some heavy elements' by next to nothing, and Bi's in Bi₂Se₃ by over half.", "We haven't compared a gradient at Pb with measurement, so the known error doesn't cover it.", "The gradients are those of the magnetic state, whose order, uneven filling of the orbitals or slight distortion can give a site a gradient or an asymmetry that the structure's symmetry forbids. Where it makes a site's atoms differ, the largest is given. An NQR line leaves out the hyperfine field of that order, which would split it.", "The remaining notes are on the crystal's structure and ground state.", "r²SCAN can choose the wrong magnetic order, or give one to a crystal that really has none."], "caution": "The crystal's structure or ground state is in some doubt; see the notes after the results.", "structure": {"origin_choice": 2, "cell": {"a": 7.329, "b": 7.975, "c": 5.507}, "sites": [["Na", "2a", 0.25, 0.25, 0.2092], ["Na", "8g", 0.0088, 0.5576, 0.2546], ["Pb", "2b", 0.25, 0.75, 0.8023], ["O", "4e", 0.25, 0.4967, 0.9861], ["O", "4f", 0.5143, 0.25, 0.4339]], "relaxed_in": "r²SCAN", "starting_structure": "a calculated one from the Alexandria database"}, "values": {"sites": {"Na1": {"Vzz_1e21_V_per_m2": -0.63, "asymmetry": 0.28, "Vzz_axis": "along a", "isotope": "23Na", "quadrupole_coupling_size_MHz": 1.57, "highest_NQR_line_MHz": 0.798}, "Na2": {"Vzz_1e21_V_per_m2": 2.01, "asymmetry": 0.59, "Vzz_axis": "at 84° to its shortest bond (to O)", "isotope": "23Na", "quadrupole_coupling_size_MHz": 5.06, "highest_NQR_line_MHz": 2.67}, "Pb": {"Vzz_1e21_V_per_m2": -5.81, "asymmetry": 0.54}, "O1": {"Vzz_1e21_V_per_m2": 7.69, "asymmetry": 0.15, "isotope": "17O", "quadrupole_coupling_size_MHz": 4.76, "highest_NQR_line_MHz": 1.42}, "O2": {"Vzz_1e21_V_per_m2": 7.34, "asymmetry": 0.23, "isotope": "17O", "quadrupole_coupling_size_MHz": 4.54, "highest_NQR_line_MHz": 1.35}}}, "ground_state": {"method": "r²SCAN", "program": "dft", "energy_above_hull_meV_per_atom": 71, "magnetic_order": "antiferromagnetic"}, "notes_on_the_results": {"notes": ["The remaining notes are on the crystal's structure and ground state.", "The ground state's band edges weren't searched for again with spin–orbit coupling, so its gap with that may be too wide.", "In r²SCAN, a gap as narrow as this crystal's is often half the real one, or less.", "By the formula's charges, its Pb has a partly filled s shell, so in the real crystal those ions may split into two valences, and have no moments. In our tests the lowest forms of BaBiO₃, SrBiO₃ and BiO₂ had two Bi sites and no moments."]}, "run_times": {"this_property": ["r²SCAN single point with electric field gradients (40 atoms, 150 k-points, spin-polarised): 76 s on 16 vCPUs (Intel Xeon)."]}}